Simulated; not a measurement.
{"formula": "FePt2Cu", "space_group": "P4/mmm", "property": "Bader charges", "method": {"name": "r²SCAN, with Bader's analysis of the density", "program": "our DFT code", "known_error": "In our tests on over 100 crystals, our DFT code's and VASP's mean charges of an element differed by 0.01 e in the median, and by about 0.3 e at most, in perchlorates, where our DFT code's match a calculation with all the electrons."}, "notes": ["A Bader charge is not an oxidation state: in a salt it's usually smaller, and in an alloy it also counts how the atoms share the space.", "Our own script averages the atoms' charges, and gives any maximum of the density on a bond between two like atoms of a non-metal or metalloid to those atoms.", "Electrons between the atoms, as in an electride, count as an atom's unless the density has a maximum there.", "The values leave out spin–orbit coupling.", "The remaining notes are on the crystal's structure and ground state.", "A crystal with this formula and space group has been made, but this one began from another, predicted structure, and needn't have the same arrangement of atoms.", "r²SCAN puts the magnetic metals Cr, Fe and Co too low in energy beside many of their compounds, so one that has been made can seem unstable, most of all where that element is among its competing phases.", "r²SCAN can give a metal moments that are too large, or that the real one lacks, and can choose the wrong order."], "caution": "The crystal's structure or ground state is in some doubt; see the notes after the results.", "structure": {"cell": {"a": 2.762, "c": 7.179}, "sites": [["Fe", "1a", 0, 0, 0], ["Pt", "2h", 0.5, 0.5, 0.2495], ["Cu", "1b", 0, 0, 0.5]], "relaxed_in": "r²SCAN", "starting_structure": "a calculated one from the Alexandria database"}, "values": {"mean_charges_e": {"Fe": 0.85, "Pt": -0.61, "Cu": 0.36}, "mean_basin_volumes_Å3": {"Fe": 9.7, "Pt": 17.4, "Cu": 10.3}}, "ground_state": {"method": "r²SCAN", "program": "our DFT code", "energy_above_hull_meV_per_atom": 39, "magnetic_order": "ferromagnetic"}, "notes_on_the_results": {"notes": ["The remaining notes are on the crystal's structure and ground state.", "The crystal lies 39 meV per atom above another structure of this formula, one from OQMD in space group I4/mmm."]}, "run_times": {"this_property": ["Our DFT code, r²SCAN single point with Bader charges (4 atoms, 4,608 k-points, spin-polarised): 2.9 min on 4 vCPUs (Intel Xeon)."]}}